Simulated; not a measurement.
{"formula": "C11H15CuN3O5", "space_group": "P-1", "property": "electric field gradients and quadrupole couplings", "method": {"name": "r²SCAN+rVV10", "program": "dft", "known_error": "In our tests on 74 crystals, none a known magnet or with a U, 83 quadrupole couplings lay typically 10% from the measured ones, but small ones can be far off, and in four salts with nearly degenerate d orbitals Fe's Mössbauer splittings were mostly 1.6 to 3 times too large."}, "notes": ["The gradients are for atoms at rest. Vzz is the tensor's principal value of largest size. A coupling is the size of eQVzz/h, for the isotope's tabulated quadrupole moment Q (Stone, IAEA, INDC(NDS)-0833, 2021). A site's number counts its element's sites in the structure's order.", "The gradients are those of the magnetic state, whose order, uneven filling of the orbitals or slight distortion can give a site a gradient or an asymmetry that the structure's symmetry forbids. Where it makes a site's atoms differ, the largest is given. An NQR line leaves out the hyperfine field of that order, which would split it.", "Our tests had no ²H, and no ¹⁴N in a molecule. Where water or a CH₃, NH₃ or NH₄ group turns, a measured coupling is an average, and can be far smaller.", "The remaining notes are on the crystal's structure and ground state.", "r²SCAN binds monovalent Cu in oxides too weakly against divalent Cu and the metal, by about 0.1 eV for each Cu atom in our test against measurement. So it makes Cu₂O unstable against CuO and Cu, though the real one is stable.", "Without a U, the gap in r²SCAN+rVV10 of a compound with moments on an open d shell can be several times too narrow.", "r²SCAN+rVV10 can choose the wrong magnetic order, or give one to a crystal that really has none."], "caution": "The crystal's structure or ground state is in some doubt; see the notes after the results.", "values": {"sites": {"N1": {"Vzz_1e21_V_per_m2": -7.81, "asymmetry": 0.32, "isotope": "14N", "quadrupole_coupling_size_MHz": 3.86, "highest_NQR_line_MHz": 3.2}, "N2": {"Vzz_1e21_V_per_m2": -7.52, "asymmetry": 0.36, "isotope": "14N", "quadrupole_coupling_size_MHz": 3.72, "highest_NQR_line_MHz": 3.12}, "N3": {"Vzz_1e21_V_per_m2": -3.97, "asymmetry": 0.74, "isotope": "14N", "quadrupole_coupling_size_MHz": 1.96, "highest_NQR_line_MHz": 1.83}, "H1": {"Vzz_1e21_V_per_m2": 2.73, "asymmetry": 0.16, "isotope": "2H", "quadrupole_coupling_size_MHz": 0.189, "highest_NQR_line_MHz": 0.149}, "H2": {"Vzz_1e21_V_per_m2": 3.1, "asymmetry": 0.13, "isotope": "2H", "quadrupole_coupling_size_MHz": 0.214, "highest_NQR_line_MHz": 0.167}, "H3": {"Vzz_1e21_V_per_m2": 3.32, "asymmetry": 0.17, "isotope": "2H", "quadrupole_coupling_size_MHz": 0.229, "highest_NQR_line_MHz": 0.182}, "H4": {"Vzz_1e21_V_per_m2": 3.45, "asymmetry": 0.18, "isotope": "2H", "quadrupole_coupling_size_MHz": 0.238, "highest_NQR_line_MHz": 0.189}, "H5": {"Vzz_1e21_V_per_m2": 3.23, "asymmetry": 0.19, "isotope": "2H", "quadrupole_coupling_size_MHz": 0.223, "highest_NQR_line_MHz": 0.178}, "H6": {"Vzz_1e21_V_per_m2": 3.15, "asymmetry": 0.2, "isotope": "2H", "quadrupole_coupling_size_MHz": 0.218, "highest_NQR_line_MHz": 0.174}, "H7": {"Vzz_1e21_V_per_m2": 2.77, "asymmetry": 0.04, "isotope": "2H", "quadrupole_coupling_size_MHz": 0.191, "highest_NQR_line_MHz": 0.145}, "H8": {"Vzz_1e21_V_per_m2": 2.96, "asymmetry": 0.07, "isotope": "2H", "quadrupole_coupling_size_MHz": 0.204, "highest_NQR_line_MHz": 0.157}, "H9": {"Vzz_1e21_V_per_m2": 2.93, "asymmetry": 0.09, "isotope": "2H", "quadrupole_coupling_size_MHz": 0.203, "highest_NQR_line_MHz": 0.156}, "H10": {"Vzz_1e21_V_per_m2": 2.84, "asymmetry": 0.06, "isotope": "2H", "quadrupole_coupling_size_MHz": 0.196, "highest_NQR_line_MHz": 0.15}, "H11": {"Vzz_1e21_V_per_m2": 2.85, "asymmetry": 0.03, "isotope": "2H", "quadrupole_coupling_size_MHz": 0.197, "highest_NQR_line_MHz": 0.149}, "H12": {"Vzz_1e21_V_per_m2": 2.8, "asymmetry": 0.04, "isotope": "2H", "quadrupole_coupling_size_MHz": 0.193, "highest_NQR_line_MHz": 0.147}, "H13": {"Vzz_1e21_V_per_m2": 2.61, "asymmetry": 0.06, "isotope": "2H", "quadrupole_coupling_size_MHz": 0.18, "highest_NQR_line_MHz": 0.138}, "H14": {"Vzz_1e21_V_per_m2": 2.86, "asymmetry": 0.05, "isotope": "2H", "quadrupole_coupling_size_MHz": 0.197, "highest_NQR_line_MHz": 0.151}, "H15": {"Vzz_1e21_V_per_m2": 2.58, "asymmetry": 0.07, "isotope": "2H", "quadrupole_coupling_size_MHz": 0.178, "highest_NQR_line_MHz": 0.137}, "Cu": {"Vzz_1e21_V_per_m2": -5.73, "asymmetry": 0.66, "Vzz_axis": "at 87° to its shortest bond (to N)", "isotope": "63Cu", "quadrupole_coupling_size_MHz": 30.5, "highest_NQR_line_MHz": 16.3}, "C1": {"Vzz_1e21_V_per_m2": 3.91, "asymmetry": 0.44}, "C2": {"Vzz_1e21_V_per_m2": 2.93, "asymmetry": 0.06}, "C3": {"Vzz_1e21_V_per_m2": 2.63, "asymmetry": 0.31}, "C4": {"Vzz_1e21_V_per_m2": 1.15, "asymmetry": 0.12}, "C5": {"Vzz_1e21_V_per_m2": -3.11, "asymmetry": 0.67}, "C6": {"Vzz_1e21_V_per_m2": 2.17, "asymmetry": 0.21}, "C7": {"Vzz_1e21_V_per_m2": 1.85, "asymmetry": 0.4}, "C8": {"Vzz_1e21_V_per_m2": 3.36, "asymmetry": 0.26}, "C9": {"Vzz_1e21_V_per_m2": 4.04, "asymmetry": 0.31}, "C10": {"Vzz_1e21_V_per_m2": 1.3, "asymmetry": 0.75}, "C11": {"Vzz_1e21_V_per_m2": 3.45, "asymmetry": 0.14}, "O1": {"Vzz_1e21_V_per_m2": -11.5, "asymmetry": 0.67, "isotope": "17O", "quadrupole_coupling_size_MHz": 7.13, "highest_NQR_line_MHz": 1.99}, "O2": {"Vzz_1e21_V_per_m2": 9.63, "asymmetry": 0.79, "isotope": "17O", "quadrupole_coupling_size_MHz": 5.96, "highest_NQR_line_MHz": 1.63}, "O3": {"Vzz_1e21_V_per_m2": -12.9, "asymmetry": 0.43, "isotope": "17O", "quadrupole_coupling_size_MHz": 8.0, "highest_NQR_line_MHz": 2.32}, "O4": {"Vzz_1e21_V_per_m2": 12.4, "asymmetry": 0.78, "isotope": "17O", "quadrupole_coupling_size_MHz": 7.64, "highest_NQR_line_MHz": 2.1}, "O5": {"Vzz_1e21_V_per_m2": 12.2, "asymmetry": 0.28, "isotope": "17O", "quadrupole_coupling_size_MHz": 7.57, "highest_NQR_line_MHz": 2.24}}}, "structure": {"cell": {"a": 7.34, "b": 8.38, "c": 10.66, "alpha": 91.72, "beta": 99.55, "gamma": 105.69}, "sites": [["N", "2i", 0.1473, 0.0433, 0.3749], ["N", "2i", 0.1818, 0.3025, 0.2979], ["N", "2i", 0.3135, 0.5724, 0.8421], ["H", "2i", 0.0444, 0.1687, 0.05], ["H", "2i", 0.07, 0.8797, 0.0909], ["H", "2i", 0.094, 0.9185, 0.3536], ["H", "2i", 0.1374, 0.095, 0.4597], ["H", "2i", 0.1827, 0.3479, 0.3875], ["H", "2i", 0.1807, 0.3745, 0.2227], ["H", "2i", 0.1696, 0.6996, 0.6156], ["H", "2i", 0.239, 0.9437, 0.7497], ["H", "2i", 0.2785, 0.6593, 0.3087], ["H", "2i", 0.2951, 0.0499, 0.9752], ["H", "2i", 0.315, 0.6259, 0.5245], ["H", "2i", 0.4249, 0.7794, 0.6516], ["H", "2i", 0.4523, 0.4988, 0.7044], ["H", "2i", 0.4584, 0.0906, 0.6075], ["H", "2i", 0.4448, 0.2292, 0.142], ["Cu", "2i", 0.1327, 0.4116, 0.9145], ["C", "2i", 0.1574, 0.3711, 0.6622], ["C", "2i", 0.1533, 0.1382, 0.2753], ["C", "2i", 0.3177, 0.5302, 0.7083], ["C", "2i", 0.3054, 0.6683, 0.6203], ["C", "2i", 0.3443, 0.6539, 0.1205], ["C", "2i", 0.3547, 0.0541, 0.7856], ["C", "2i", 0.376, 0.7208, 0.2479], ["C", "2i", 0.3848, 0.1145, 0.911], ["C", "2i", 0.4463, 0.6946, 0.9064], ["C", "2i", 0.4663, 0.7416, 0.0391], ["C", "2i", 0.4775, 0.1373, 0.7064], ["O", "2i", 0.0243, 0.787, 0.0237], ["O", "2i", 0.0526, 0.3051, 0.7422], ["O", "2i", 0.1346, 0.3104, 0.5514], ["O", "2i", 0.1386, 0.0759, 0.1634], ["O", "2i", 0.2062, 0.5154, 0.0844]], "relaxed_in": "r²SCAN+rVV10", "starting_structure": "a measured one from the Crystallography Open Database"}, "ground_state": {"method": "r²SCAN+rVV10", "program": "dft", "energy_above_hull_meV_per_atom": 148, "magnetic_order": "ferromagnetic", "kind_of_order_is_decided_in_this_method": false}, "notes_on_the_results": {"notes": ["By Löwdin's projections, Cu's d orbitals hold 9.30 electrons, and dxy + dx²−y² − (dxz + dyz)/2 − dz² is −0.55, with z along the axis of Vzz. These counts move charge from anions to cations, so they compare only between sites with like neighbours, and to about 0.03 electron. A positive imbalance makes Vzz more positive, but uneven p orbitals, which aren't counted, often outweigh it.", "The remaining notes are on the crystal's structure and ground state.", "Its volume ends 6% smaller than in the measured structure from which it began. The calculation leaves out thermal and zero-point expansion.", "The magnetic order is undecided, since the lowest states are too close to rank with confidence."]}, "run_times": {"this_property": ["r²SCAN+rVV10 single point with electric field gradients (70 atoms, 75 k-points, spin-polarised): 97 s on 16 vCPUs (AMD EPYC).", "r²SCAN+rVV10 single point (70 atoms, 75 k-points, spin-polarised): 3.2 min on 16 vCPUs (AMD EPYC).", "Together these used 77 vCPU-minutes."]}}